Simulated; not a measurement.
{"formula": "La6Rh2IrPt", "space_group": "R3", "property": "electric field gradients and quadrupole couplings", "method": {"name": "r²SCAN", "program": "dft", "known_error": "These runs use's own PAW data, which differ from the ground state's."}, "notes": ["The gradients are for atoms at rest. Vzz is the tensor's principal value of largest size. A coupling is the size of eQVzz/h, for the isotope's tabulated quadrupole moment Q (Stone, IAEA, INDC(NDS)-0833, 2021). A site's number counts its element's sites in the structure's order.", "Spin–orbit coupling is left out, which can move the gradients at and beside Ir and Pt. In our tests it moved some heavy elements' by next to nothing, and Bi's in Bi₂Se₃ by over half.", "We haven't compared a gradient at Pt with measurement, so the known error doesn't cover it."], "caution": "Some of these results are doubtful; see the notes after them.", "values": {"sites": {"La1": {"Vzz_1e21_V_per_m2": 7.84, "asymmetry": 0.75, "isotope": "139La", "quadrupole_coupling_size_MHz": 39.0, "highest_NQR_line_MHz": 7.86}, "La2": {"Vzz_1e21_V_per_m2": 7.85, "asymmetry": 0.88, "isotope": "139La", "quadrupole_coupling_size_MHz": 39.1, "highest_NQR_line_MHz": 7.69}, "Rh1": {"Vzz_1e21_V_per_m2": -4.72, "asymmetry": 0.0}, "Rh2": {"Vzz_1e21_V_per_m2": -4.25, "asymmetry": 0.0}, "Ir": {"Vzz_1e21_V_per_m2": -9.48, "asymmetry": 0.0, "Vzz_axis": "along c", "isotope": "191Ir", "quadrupole_coupling_size_MHz": 187, "highest_NQR_line_MHz": 93.5}, "Pt": {"Vzz_1e21_V_per_m2": -11.4, "asymmetry": 0.0}}}, "structure": {"cell": {"a": 7.23, "c": 20.006}, "sites": [["La", "9b", -0.0003, 0.3382, 0], ["La", "9b", -0.0006, 0.6599, 0.8308], ["Rh", "3a", 0, 0, 0.0786], ["Rh", "3a", 0, 0, 0.5802], ["Ir", "3a", 0, 0, 0.4163], ["Pt", "3a", 0, 0, 0.9164]], "relaxed_in": "r²SCAN", "starting_structure": "a calculated one from the Alexandria database"}, "ground_state": {"method": "r²SCAN", "program": "dft", "energy_above_hull_meV_per_atom": 34, "magnetic_order": "none"}, "notes_on_the_results": {"notes": ["By Löwdin's projections in the DFT code, Ir's d orbitals hold 8.11 electrons, and dxy + dx²−y² − (dxz + dyz)/2 − dz² is +0.03, with z along the axis of Vzz. These counts move charge from anions to cations, so they compare only between sites with like neighbours, and to about 0.03 electron. A positive imbalance makes Vzz more positive, but uneven p orbitals, which aren't counted, often outweigh it.", "The gradient at Pt is what is left of large parts that cancel.", "The gradient at Ir is less sure than the known error says.", "At La1, La2, Rh1, Rh2 and Pt, a coarser mesh of k-points may change the gradient by up to a quarter, or by 0.04 × 10²¹ V/m² where it is small.", "Where the asymmetry is near 1, Vzz's sign and axis say little."]}, "run_times": {"this_property": ["r²SCAN single point with electric field gradients (10 atoms, 1,600 k-points): 91 s on 16 vCPUs (Intel Xeon).", "r²SCAN single point with electric field gradients on a coarser k-mesh as a check (10 atoms, 9×9×9 k-mesh): 5.3 min on 4 vCPUs (Intel Xeon).", "r²SCAN single point (10 atoms, 7×7×7 k-mesh): 25 s on 16 vCPUs (AMD EPYC).", "Together these used 52 vCPU-minutes."]}}